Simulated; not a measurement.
{"formula": "NaLiSb2S4", "space_group": "C2", "property": "Bader charges", "method": {"name": "r²SCAN, with Bader's analysis of the density", "program": "our DFT code", "known_error": "In our tests on over 100 crystals, our DFT code's and VASP's mean charges of an element differed by 0.01 e in the median, and by about 0.3 e at most, in perchlorates, where our DFT code's match a calculation with all the electrons."}, "notes": ["A Bader charge is not an oxidation state: in a salt it's usually smaller, and in an alloy it also counts how the atoms share the space.", "Our own script averages the atoms' charges, and gives any maximum of the density on a bond between two like atoms of a non-metal or metalloid to those atoms.", "The values leave out spin–orbit coupling."], "caution": "The crystal's structure or ground state is in some doubt; see the notes after the results.", "structure": {"cell": {"a": 8.068, "b": 8.262, "c": 6.812, "beta": 125.37}, "sites": [["Na", "2a", 0, 0, 0], ["Li", "2b", 0, 0.242, 0.5], ["Sb", "2a", 0, 0.5354, 0], ["Sb", "2b", 0, 0.7415, 0.5], ["S", "4c", 0.2293, 0.5503, 0.4936], ["S", "4c", 0.2323, 0.7294, 0.0031]], "relaxed_in": "r²SCAN", "starting_structure": "a calculated one from the Open Quantum Materials Database"}, "values": {"mean_charges_e": {"Na": 0.86, "Li": 0.92, "Sb": 1.25, "S": -1.07}, "mean_basin_volumes_Å3": {"Na": 9.2, "Li": 4.4, "Sb": 22.6, "S": 31.6}}, "ground_state": {"method": "r²SCAN", "program": "our DFT code", "energy_above_hull_meV_per_atom": 14, "magnetic_order": "none"}, "notes_on_the_results": {"notes": ["The remaining notes are on the crystal's structure and ground state.", "Without spin–orbit coupling, a narrow gap in r²SCAN of a compound of Sb, Te, Hg or Tl can be too wide as well as too narrow."]}, "run_times": {"this_property": ["Our DFT code, r²SCAN single point with Bader charges (8 atoms, 200 k-points): 29 s on 4 vCPUs (Intel Xeon)."]}}